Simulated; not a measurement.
{"formula": "KIO3", "space_group": "R3m", "property": "relaxed structure and ground state", "method": {"name": "revPBE", "program": "dft", "in_general": "The crystal is relaxed with density functional theory in a plane-wave PAW code, using revPBE, a GGA functional, with spin. DFT starts from a learned potential's guess (PET-MAD or PET-OMat) where that lies near the starting structure, and from the starting structure too where the guess goes far. A few collinear magnetic orders are tried wherever a moment survives, and the relaxation keeps the starting symmetry unless such an order lowers it. All this is at 0 K, for perfectly ordered crystals, without zero-point energy, spin–orbit coupling, a Hubbard U or long-range dispersion forces.", "caveats": ["At room temperature the crystal is triclinic, so a measurement may be of that form and not of this one."]}, "values": {"volume_Å3_per_atom": 21.6, "density_g_per_cm3": 3.29, "formation_energy_eV_per_atom": -0.793, "band_gap_eV": 3.14, "least_direct_gap_eV": 3.14, "magnetic_order": "none"}, "structure": {"cell": {"a": 6.458, "c": 8.968}, "sites": [["K", "3a", 0, 0, 0], ["I", "3a", 0, 0, 0.5281], ["O", "9b", 0.1474, 0.8526, 0.4375]], "relaxed_in": "revPBE", "starting_structure": "a calculated one from the Materials Project", "before_relaxation": {"space_group": "R3m", "cell": {"a": 6.203, "c": 7.864}, "sites": [["K", "3a", 0, 0, 0], ["I", "3a", 0, 0, 0.4985], ["O", "9b", 0.1488, 0.8512, 0.3883]]}}, "notes_on_the_results": {"notes": ["Relaxed KIO₃: space group R3m, 5 atoms in the primitive cell, 21.60 Å³ per atom, 3.29 g/cm³", "Neighbours: K has 9 O (3 at 2.92 and 6 at 3.37 Å). I has 3 O at 1.84 Å [IO₃ trigonal pyramid]. O has 1 I at 1.84 Å and 3 K (1 at 2.92 and 2 at 3.37 Å).", "The strongest bonds, judged by their lengths, form a three-dimensional network, which would be layers without the K–O bonds of 3.37 Å or more.", "Formation energy: −0.793 eV per atom, from bcc K (space group Im-3m), solid I₂ (space group Cmce) and O₂ molecules.", "Magnetism: no moments survive from a start with parallel spins.", "Band gap (revPBE): 3.14 eV, direct, at the zone-boundary point k = (0, 0, 1.5). Here k is in the reciprocal axes of the conventional cell."]}, "run_times": {"this_calculation": ["revPBE single point (5 atoms, 108 k-points, spin-polarised): 3 s on 4 vCPUs (AMD EPYC).", "revPBE relaxation, 3 runs (5 atoms): from 8 s (500 k-points, 2 steps) to 16 s (108 k-points, 8 steps) on 4 vCPUs (AMD EPYC), summing to 36 s.", "revPBE single point with band energies, 2 runs (5 atoms, 108 k-points): 4 s (bands at 69 k-points) and 4 s (bands at 17 k-points) on 4 vCPUs.", "Together these used 3.1 vCPU-minutes."]}}